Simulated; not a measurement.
{"material": "amorphous SiO₂", "defect": "Ce in place of Si", "method": "These results are calculated by density functional theory, in the hybrid HSE06 unless a key names another functional. The film is modelled by 6 periodic cells, with no surface, which were chosen from 12 for a low energy, a wide gap and few dangling bonds. First the learned potential PET-MAD-S 1.6 quenched them from the melt at about 80 K/ps, with springs to keep hot anions from pairing. r²SCAN then aged each by keeping whichever of over 100 local disturbances lowered it, and r²SCAN+rVV10 relaxed it to zero stress. Plain r²SCAN then relaxed its atoms once more. Each site is a random Si atom of a cell. The film only relaxes about the defect, and isn't melted or annealed with it, so an impurity that was there during growth may be bonded otherwise. Our plane-wave PAW DFT code relaxed each charge at fixed volume and spin, first in r²SCAN (500 eV) from distorted starts and from the neighbouring charges' structures, and then in HSE06 (450 eV) from the best of those, at the k-point (¼, ¼, ¼), with Γ too for the band edges. Spin–orbit coupling and zero-point motion are left out. Charged cells have Kumagai and Oba's correction, and vertical levels that of Gake et al., both in our own code, with the film's dielectric constants from perturbation theory in r²SCAN, at Γ in one to three of its cells.", "known_error": "In our tests, mostly on vacancies, H and main-group guests in oxides and nitrides, a site's thermodynamic level in HSE06 moved by 0.05 eV in VASP at the same structures (root mean square), by 0.2 in a cell four times as large, and by 0.2 with 60% more starts, which moved a mean of six sites by 0.1. Most hardly moved, and a few by 1 eV or more. Those starts moved HSE06's vertical levels by 0.4 eV, and formation energies in both HSE06 and r²SCAN by 0.2, apart from two sites in Si₃N₄. Where we compared them, HSE06's gaps of such cells lay from about 1.5 eV under measured ones (SiO₂ and AlN) to about 1 over (Nb₂O₅), so whether a level near an edge is in a real film's gap isn't settled.", "check_against_measurements": "In HSE06, eleven vertical levels in amorphous oxides were 0.9 eV from measured absorption, photoemission and detrapping energies (root mean square), which misses our bar of 0.6, though an absorption also has the attraction that these leave out. The error in a change was 1.2 eV, against 2.1 for predicting none. HSE06's thermodynamic levels in two silicate glasses failed against redox potentials in melts: under 80% of pairs were in order, and changes were worse than predicting none. A melt compensates each charge and these cells don't, and the errors follow the defect's charge, by about 1 eV for each unit.", "warnings": ["Some of these results are doubtful; see the notes after them."], "definitions": "A level is the Fermi level at which two relaxed charges are equal in energy, whatever barrier lies between them. A vertical level keeps the atoms of its first charge, and has no attraction between electron and hole. Each method's edges are its own highest filled and lowest empty levels of the same cell with nothing added. They can be tail states, and they and the film's own traps can lie on the miscoordinated atoms that a fast quench leaves. U is the level at which a charge gains an electron less that at which it loses one. It is given only at sites where every carrier is on or beside the defect, and the spin on the Ce changes in both steps with no bond between anions made or broken, so its mean needn't be the difference of the mean levels. A carrier counts as spread if under about half of it lies in a sphere of 15 atoms' volume. So small a cell can't hold a shallow, hydrogen-like state. A state with no unpaired electron is spin-restricted. Each method has its own state of each charge, which is the lowest that it found, except that one with a spread carrier has to be 0.7 eV lower to count, and one with a carrier trapped elsewhere 0.5 eV. Charges that weren't tried can be lower, as the film itself can trap further carriers. A bond is any contact within 0.45 Å of the covalent radii's sum that no third atom bridges at over 80°. Formation energies have the Fermi level at the method's own valence edge, and exchange atoms with fcc Ce and Si. They leave out what the glass itself gained, where undoing the defect shows a gain. If the Ce held all the change, its formal valence would be the charge plus 4. An atom's spin or share is that in its Voronoi cell.", "charges_tried": ["+1", "0", "−1"], "site": "4 of 6", "place_angstrom": [8.23, 4.77, 2.11], "bonds_of_the_Si_that_was_there_in_r2scan": "O at 1.61, O at 1.62, O at 1.62, O at 1.63 Å", "the_host_cells_atoms_by_number_of_bonds_in_r2scan": {"O": {"2": 72}, "Si": {"4": 36}}, "structure_before_relaxing_made_from_the_r2scan_host": {"lattice_angstrom": [[11.41, 0.223, 0.147], [0.223, 12.046, -0.093], [0.147, -0.094, 12.041]], "positions_angstrom": {"O1": [6.45, 6.72, 9.76], "O2": [2.23, 5.91, 9.3], "O3": [4.02, 2.93, 5.45], "O4": [10.4, 8.56, 7.47], "O5": [5.74, 7.65, 3.22], "O6": [7.11, 5.96, 4.76], "O7": [0.32, 7.21, 5.34], "O8": [8.82, 6.35, 10.98], "O9": [1.37, 2.46, 5.57], "O10": [2.19, 7.84, 0.59], "O11": [10.82, 7.59, 9.81], "O12": [8.54, 3.82, 3.38], "O13": [9.56, 9.75, 0.67], "O14": [0.62, 6.13, 2.06], "O15": [2.11, 3.49, 10.1], "O16": [2.99, 0.72, 0.73], "O17": [9.32, 1.79, 11.4], "O18": [7.53, 3.39, 10.34], "O19": [2.1, 5.39, -0.1], "O20": [8.38, 8.29, 9.2], "O21": [4.98, 0.57, 4.84], "O22": [0.73, 9.84, 1.33], "O23": [10.17, 10.09, 9.67], "O24": [11.16, 5.97, 7.54], "O25": [3.62, 11.52, 2.97], "O26": [10.0, 3.88, 6.52], "O27": [7.49, 8.54, 4.92], "O28": [10.43, 8.42, 2.69], "O29": [8.2, 3.86, 0.78], "O30": [3.13, 5.92, 2.19], "O31": [2.86, -0.24, 10.22], "O32": [2.95, 11.1, 7.57], "O33": [11.42, 5.29, 10.76], "O34": [10.65, 7.32, 0.34], "O35": [8.27, 2.16, 5.46], "O36": [7.47, 8.48, 11.68], "O37": [3.11, 10.21, 0.08], "O38": [9.35, 5.94, 2.15], "O39": [6.85, 1.59, 12.06], "O40": [8.44, 2.44, 8.03], "O41": [0.8, 11.22, 8.96], "O42": [5.89, 10.27, 3.75], "O43": [2.76, 7.3, 4.4], "O44": [5.35, 11.64, 11.32], "O45": [9.19, 6.81, 5.99], "O46": [11.1, 11.71, 11.49], "O47": [2.26, 4.69, 4.49], "O48": [6.73, 4.58, 8.16], "O49": [2.59, 4.38, 7.09], "O50": [1.54, 11.88, 5.49], "O51": [7.61, 9.15, 2.22], "O52": [5.39, 0.44, 1.81], "O53": [3.8, 2.08, 2.99], "O54": [6.28, 2.6, 3.87], "O55": [11.81, 1.99, 10.95], "O56": [10.29, 11.2, 2.79], "O57": [11.46, 3.49, 8.66], "O58": [3.84, 10.42, 5.31], "O59": [6.74, 5.4, 2.25], "O60": [1.11, 9.35, 10.81], "O61": [11.14, 1.33, 4.03], "O62": [2.44, 7.03, 6.97], "O63": [10.72, 1.42, 1.46], "O64": [1.68, 9.3, 5.96], "O65": [4.7, 5.42, 4.09], "O66": [1.8, 1.4, 8.53], "O67": [9.22, 4.8, 8.84], "O68": [4.54, 5.96, 8.07], "O69": [8.6, 1.27, 3.06], "O70": [7.46, 11.13, 0.4], "O71": [6.77, 7.05, 7.12], "O72": [10.57, 1.37, 6.57], "Si73": [7.89, 2.45, 3.93], "Si74": [3.82, 0.72, 2.11], "Si75": [6.12, 0.23, 0.39], "Si76": [1.97, 6.35, 1.17], "Si77": [8.0, 2.65, 11.69], "Si78": [2.95, 5.78, 7.85], "Si79": [3.76, 11.54, 11.54], "Si80": [0.41, 1.15, 5.37], "Si81": [2.25, 11.88, 8.77], "Si82": [7.95, 3.77, 8.85], "Si83": [1.83, 7.72, 5.65], "Si84": [2.46, 10.69, 6.08], "Si85": [10.61, 7.2, 6.61], "Si86": [1.05, 2.46, 9.49], "Si87": [10.56, 6.99, 1.92], "Si88": [4.66, 11.19, 4.19], "Si89": [10.52, 4.55, 7.9], "Si90": [2.54, 3.59, 5.66], "Si91": [7.95, 9.63, 0.71], "Si92": [9.93, 8.66, 9.0], "Si93": [10.43, 6.55, 10.97], "Si94": [10.15, 0.79, 2.86], "Si95": [11.5, 10.68, 10.33], "Si96": [10.6, 9.87, 1.92], "Si97": [6.05, 6.09, 3.54], "Si98": [10.74, 1.23, 11.89], "Si99": [1.75, 9.32, 0.18], "Si100": [3.17, 5.84, 3.8], "Si101": [6.7, 8.92, 3.54], "Si102": [7.73, 7.46, 10.43], "Si103": [1.66, 4.98, 10.49], "Si104": [4.8, 2.09, 4.31], "Si105": [9.32, 2.41, 6.65], "Si106": [7.63, 7.13, 5.74], "Si107": [6.13, 6.09, 8.27], "Ce108": [8.23, 4.77, 2.11]}}, "gap_in_hse06_ev": 7.47, "gap_in_r2scan_ev": 6.37, "levels": [{"charges": "+1/0", "above_valence_edge_in_hse06_ev": 0.7, "below_conduction_edge_in_hse06_ev": 6.77, "above_valence_edge_in_r2scan_ev": 0.0, "notes_on_hse06": ["Here the spin changes on the atoms beside the Ce, and hardly on the Ce itself."]}, {"charges": "0/−1", "above_valence_edge_in_hse06_ev": 4.56, "below_conduction_edge_in_hse06_ev": 2.92, "above_valence_edge_in_r2scan_ev": 4.06}], "vertical_levels": [{"from_charge": "+1", "to_charge": "0", "above_valence_edge_in_hse06_ev": 2.62, "below_conduction_edge_in_hse06_ev": 4.85}, {"from_charge": "0", "to_charge": "+1", "above_valence_edge_in_hse06_ev": -0.45, "below_conduction_edge_in_hse06_ev": 7.92, "notes_on_hse06": ["Here it lies within the valence band."]}, {"from_charge": "0", "to_charge": "−1", "above_valence_edge_in_hse06_ev": 5.88, "below_conduction_edge_in_hse06_ev": 1.6}, {"from_charge": "−1", "to_charge": "0", "above_valence_edge_in_hse06_ev": 3.29, "below_conduction_edge_in_hse06_ev": 4.19}], "states_in_hse06": [{"charge": "+1", "unpaired_electrons": 1, "carriers": "on or beside the defect", "lowest_of_the_charges_tried_at_fermi_levels": "below 0.70 eV", "formation_energy_in_r2scan_ev": -0.65, "correction_included_in_hse06_ev": 0.59, "bonds_of_the_added_Ce": "O at 2.02, O at 2.05, O at 2.07, O at 2.43, O at 2.69 Å", "atoms_with_most_spin": [{"atom": "O12", "spin": 0.86, "from_the_added_atom_angstrom": 2.4, "bonds": "Si at 1.67, Ce at 2.43 Å"}, {"atom": "O69", "spin": 0.11, "from_the_added_atom_angstrom": 4.1, "bonds": "Si at 1.62, Si at 1.66 Å"}], "other_minima": [{"uncorrected_energy_over_this_in_hse06_ev": 0.07, "unpaired_electrons": 1}, {"uncorrected_energy_over_this_in_hse06_ev": 0.45, "unpaired_electrons": 1}], "unpaired_electrons_tried_in_either_method": [1], "starts": {"HSE06": 4, "r²SCAN": 12}, "largest_force_ev_per_angstrom": 0.036, "relaxed_positions_of_atoms_that_moved_over_0.15_angstrom": {"O1": [6.58, 6.39, 9.94], "O4": [9.94, 8.32, 7.55], "O5": [5.55, 7.79, 3.65], "O6": [6.97, 5.88, 4.83], "O7": [0.25, 7.16, 5.66], "O8": [8.95, 6.15, 11.16], "O13": [9.38, 9.73, 0.86], "O16": [3.11, 0.69, 0.58], "O17": [9.59, 2.11, 11.28], "O18": [7.28, 2.83, 10.24], "O19": [2.32, 5.47, -0.12], "O20": [8.28, 8.33, 9.65], "O22": [0.65, 10.01, 1.16], "O23": [10.19, 10.11, 9.49], "O24": [10.95, 5.84, 7.77], "O25": [4.08, 11.44, 2.68], "O26": [9.95, 3.71, 6.67], "O27": [7.5, 8.41, 5.25], "O28": [10.69, 8.57, 2.76], "O29": [7.58, 3.24, 0.71], "O31": [2.99, -0.32, 10.06], "O32": [3.0, 11.19, 7.37], "O33": [11.58, 5.34, 10.89], "O34": [10.72, 7.46, 0.4], "O36": [7.47, 7.93, 12.13], "O38": [9.48, 6.18, 2.29], "O39": [7.53, 0.62, 11.67], "O40": [8.36, 2.14, 7.96], "O42": [6.15, 10.35, 4.01], "O43": [2.45, 7.35, 4.38], "O44": [5.4, 11.42, 11.2], "O45": [9.19, 6.48, 5.92], "O46": [10.98, 11.75, 11.31], "O47": [2.07, 4.68, 4.45], "O48": [6.64, 4.31, 8.22], "O50": [1.54, 11.88, 5.29], "O51": [7.7, 8.76, 2.6], "O52": [5.58, 0.81, 1.45], "O55": [12.1, 1.89, 11.0], "O57": [11.48, 3.41, 8.81], "O58": [3.73, 10.37, 5.04], "O59": [6.2, 5.57, 2.36], "O61": [11.14, 1.46, 3.96], "O65": [4.44, 5.56, 4.43], "O66": [1.95, 1.44, 8.51], "O67": [9.09, 4.41, 9.02], "O69": [8.64, 1.43, 2.94], "O70": [6.93, 10.53, 0.82], "O71": [6.94, 6.8, 7.33], "O72": [10.55, 1.23, 6.48], "Si74": [4.02, 0.76, 1.91], "Si75": [6.2, -0.13, 0.29], "Si77": [8.01, 2.15, 11.5], "Si79": [3.81, 11.47, 11.41], "Si81": [2.34, 11.9, 8.65], "Si82": [7.83, 3.4, 8.84], "Si84": [2.45, 10.71, 5.93], "Si85": [10.45, 7.0, 6.76], "Si86": [1.2, 2.44, 9.53], "Si87": [10.74, 7.14, 2.0], "Si89": [10.42, 4.35, 8.08], "Si91": [7.84, 9.26, 1.07], "Si92": [9.78, 8.63, 9.11], "Si93": [10.57, 6.58, 11.08], "Si95": [11.5, 10.72, 10.18], "Si97": [5.77, 6.19, 3.8], "Si100": [2.96, 5.9, 3.86], "Si101": [6.73, 8.87, 3.9], "Si102": [7.75, 7.23, 10.68], "Si103": [1.8, 5.02, 10.52], "Si105": [9.29, 2.23, 6.64], "Si106": [7.64, 6.92, 5.88], "Si107": [6.17, 5.85, 8.41], "Ce108": [7.92, 5.14, 1.41]}}, {"charge": "0", "unpaired_electrons": 0, "lowest_of_the_charges_tried_at_fermi_levels": "above 0.70 eV and below 4.56 eV", "formation_energy_in_r2scan_ev": -0.65, "bonds_of_the_added_Ce": "O at 2.05, O at 2.07, O at 2.10, O at 2.11, O at 3.04 Å", "other_minima": [{"uncorrected_energy_over_this_in_hse06_ev": 0.13, "unpaired_electrons": 0}], "unpaired_electrons_tried_in_either_method": [0], "starts": {"HSE06": 3, "r²SCAN": 10}, "largest_force_ev_per_angstrom": 0.032, "relaxed_positions_of_atoms_that_moved_over_0.15_angstrom": {"O1": [6.57, 6.4, 10.0], "O3": [3.93, 3.0, 5.31], "O4": [9.93, 8.33, 7.6], "O5": [5.53, 7.88, 3.72], "O6": [6.9, 5.96, 4.9], "O7": [0.22, 7.18, 5.69], "O8": [8.97, 6.14, 11.19], "O13": [9.41, 9.73, 0.92], "O14": [0.77, 6.12, 2.02], "O16": [3.12, 0.66, 0.58], "O17": [9.58, 2.1, 11.29], "O18": [7.28, 2.81, 10.22], "O19": [2.36, 5.46, -0.12], "O20": [8.29, 8.31, 9.71], "O21": [4.8, 0.58, 4.91], "O22": [0.69, 10.0, 1.15], "O24": [10.95, 5.84, 7.8], "O25": [4.1, 11.43, 2.68], "O26": [9.96, 3.73, 6.67], "O27": [7.5, 8.47, 5.32], "O28": [10.78, 8.56, 2.8], "O29": [7.51, 3.18, 0.71], "O30": [3.22, 6.05, 2.28], "O31": [2.99, -0.33, 10.06], "O32": [2.99, 11.21, 7.38], "O33": [11.59, 5.34, 10.93], "O34": [10.74, 7.45, 0.43], "O36": [7.49, 7.96, 12.18], "O38": [9.53, 6.22, 2.38], "O39": [7.53, 0.59, 11.62], "O40": [8.35, 2.16, 7.95], "O42": [6.16, 10.41, 4.08], "O43": [2.38, 7.38, 4.37], "O44": [5.42, 11.38, 11.2], "O45": [9.15, 6.5, 5.98], "O46": [10.99, 11.74, 11.33], "O47": [2.06, 4.71, 4.45], "O48": [6.64, 4.35, 8.24], "O50": [1.53, 11.89, 5.3], "O51": [7.71, 8.81, 2.66], "O52": [5.59, 0.8, 1.42], "O55": [12.08, 1.89, 11.03], "O57": [11.47, 3.41, 8.83], "O58": [3.71, 10.36, 5.04], "O59": [6.13, 5.65, 2.42], "O61": [11.14, 1.48, 3.97], "O65": [4.4, 5.67, 4.5], "O67": [9.09, 4.42, 9.03], "O70": [6.97, 10.54, 0.84], "O71": [6.93, 6.85, 7.4], "Si74": [4.04, 0.75, 1.91], "Si75": [6.22, -0.15, 0.28], "Si76": [2.12, 6.4, 1.16], "Si77": [7.98, 2.14, 11.51], "Si79": [3.82, 11.45, 11.41], "Si82": [7.82, 3.41, 8.85], "Si83": [1.71, 7.76, 5.78], "Si84": [2.43, 10.72, 5.94], "Si85": [10.43, 7.01, 6.8], "Si86": [1.18, 2.44, 9.56], "Si87": [10.77, 7.13, 2.03], "Si89": [10.41, 4.36, 8.1], "Si91": [7.87, 9.27, 1.12], "Si92": [9.78, 8.61, 9.16], "Si93": [10.56, 6.57, 11.12], "Si97": [5.73, 6.27, 3.84], "Si100": [2.94, 5.94, 3.88], "Si101": [6.74, 8.92, 3.95], "Si102": [7.76, 7.2, 10.75], "Si103": [1.8, 5.02, 10.53], "Si105": [9.29, 2.25, 6.62], "Si106": [7.62, 6.97, 5.93], "Si107": [6.17, 5.89, 8.46], "Ce108": [7.96, 4.94, 1.77]}}, {"charge": "−1", "unpaired_electrons": 1, "carriers": "on or beside the defect", "lowest_of_the_charges_tried_at_fermi_levels": "above 4.56 eV", "formation_energy_in_r2scan_ev": 3.41, "correction_included_in_hse06_ev": 0.22, "bonds_of_the_added_Ce": "O at 2.18, O at 2.18, O at 2.24, O at 2.24, O at 3.05 Å", "atoms_with_most_spin": [{"atom": "Ce108", "spin": 1.0}], "other_minima": [{"uncorrected_energy_over_this_in_hse06_ev": 0.1, "unpaired_electrons": 1}], "unpaired_electrons_tried_in_either_method": [1], "starts": {"HSE06": 2, "r²SCAN": 10}, "largest_force_ev_per_angstrom": 0.021, "relaxed_positions_of_atoms_that_moved_over_0.15_angstrom": {"O1": [6.57, 6.39, 10.01], "O3": [3.92, 3.02, 5.25], "O4": [9.89, 8.31, 7.61], "O5": [5.52, 7.9, 3.75], "O6": [6.84, 5.96, 4.94], "O7": [0.19, 7.19, 5.72], "O8": [8.99, 6.12, 11.15], "O13": [9.43, 9.72, 0.95], "O14": [0.76, 6.09, 1.99], "O16": [3.14, 0.6, 0.56], "O17": [9.54, 2.06, 11.24], "O18": [7.25, 2.77, 10.21], "O19": [2.39, 5.44, -0.12], "O20": [8.28, 8.32, 9.74], "O21": [4.74, 0.58, 4.93], "O22": [0.71, 10.02, 1.09], "O23": [10.17, 10.1, 9.51], "O24": [10.92, 5.83, 7.8], "O25": [4.13, 11.39, 2.68], "O26": [9.93, 3.71, 6.67], "O27": [7.51, 8.47, 5.34], "O28": [10.89, 8.59, 2.79], "O29": [7.42, 2.97, 0.75], "O30": [3.2, 6.08, 2.29], "O31": [2.97, -0.34, 10.05], "O32": [2.99, 11.21, 7.36], "O33": [11.61, 5.36, 10.92], "O34": [10.73, 7.45, 0.44], "O35": [8.24, 1.96, 5.44], "O36": [7.53, 7.9, 12.21], "O37": [3.11, 10.12, -0.08], "O38": [9.51, 6.32, 2.5], "O39": [7.53, 0.49, 11.49], "O40": [8.35, 2.14, 7.95], "O42": [6.17, 10.41, 4.14], "O43": [2.32, 7.41, 4.36], "O44": [5.41, 11.32, 11.14], "O45": [9.13, 6.47, 5.99], "O46": [11.01, 11.74, 11.31], "O47": [2.03, 4.73, 4.44], "O48": [6.64, 4.34, 8.25], "O50": [1.52, 11.9, 5.29], "O51": [7.71, 8.86, 2.69], "O52": [5.61, 0.72, 1.36], "O53": [3.86, 1.96, 2.85], "O54": [6.24, 2.43, 3.89], "O55": [12.05, 1.9, 11.03], "O56": [10.45, 11.27, 2.85], "O57": [11.47, 3.41, 8.82], "O58": [3.69, 10.34, 5.02], "O59": [6.01, 5.64, 2.44], "O60": [1.08, 9.37, 10.65], "O61": [11.15, 1.49, 3.95], "O64": [1.58, 9.36, 6.07], "O65": [4.34, 5.74, 4.56], "O67": [9.08, 4.39, 9.04], "O70": [6.97, 10.47, 0.77], "O71": [6.95, 6.86, 7.43], "Si74": [4.08, 0.7, 1.88], "Si75": [6.24, -0.22, 0.21], "Si77": [7.93, 2.07, 11.51], "Si79": [3.83, 11.41, 11.38], "Si82": [7.81, 3.38, 8.86], "Si83": [1.69, 7.77, 5.79], "Si84": [2.42, 10.72, 5.93], "Si85": [10.39, 7.0, 6.81], "Si87": [10.76, 7.13, 2.07], "Si89": [10.38, 4.34, 8.09], "Si91": [7.89, 9.23, 1.14], "Si92": [9.76, 8.6, 9.18], "Si93": [10.57, 6.57, 11.13], "Si95": [11.5, 10.72, 10.18], "Si97": [5.69, 6.27, 3.84], "Si99": [1.71, 9.34, 0.04], "Si100": [2.91, 5.97, 3.88], "Si101": [6.74, 8.92, 3.98], "Si102": [7.77, 7.18, 10.77], "Si103": [1.82, 5.02, 10.52], "Si105": [9.27, 2.23, 6.61], "Si106": [7.6, 6.95, 5.94], "Si107": [6.18, 5.88, 8.47], "Ce108": [7.94, 4.92, 1.72]}}], "notes_on_the_results": {"warnings": ["HSE06 often shares a hole between two O in silica, as at five of our six sites of Al there, where spin resonance finds it on one."]}}